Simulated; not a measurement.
{"formula": "Ge4Se9", "space_group": "Pca2_1", "property": "doping limits", "method": {"name": "r²SCAN+rVV10 supercells of the charged native defects, at one k-point, corrected for their size, and set against HSE06's band edges, with the energies of some that come near setting a limit from a larger supercell of 208 atoms", "program": "VASP 6.6.1, with our DFT code for the band edges and the permittivity, and pydefect 0.10.1 for the correction", "known_error": "Where two crystals' limits differed by 0.75 eV or more, the one with the lower value had reached the higher measured carrier density in 26 of 26 p-type pairs, mostly against three oxides, and 36 of 47 n-type ones, and in wide gaps the limits can be too hopeful by 0.7 eV or more."}, "notes": ["A limit is the Fermi level at which the first of these native defects costs nothing, and says nothing of whether a dopant dissolves or is shallow.", "The remaining notes are on the crystal's structure and ground state.", "The gap in r²SCAN+rVV10 is typically 20 to 30% too narrow, by our tests."], "caution": "Some of these results are doubtful; see the notes after them.", "structure": {"cell": {"a": 17.842, "b": 7.03, "c": 12.094}, "sites": [["Ge", "4a", 0.0418, 0.1752, 0], ["Ge", "4a", 0.145, 0.6793, 0.498], ["Ge", "4a", 0.1691, 0.8101, 0.9217], ["Ge", "4a", 0.2261, 0.308, 0.934], ["Se", "4a", 0.0082, 0.329, 0.8312], ["Se", "4a", 0.0436, 0.8386, 0.9793], ["Se", "4a", 0.0525, 0.7569, 0.6317], ["Se", "4a", 0.1093, 0.8286, 0.3295], ["Se", "4a", 0.149, 0.2954, 0.0922], ["Se", "4a", 0.1466, 0.341, 0.4809], ["Se", "4a", 0.1774, 0.5366, 0.8083], ["Se", "4a", 0.2157, 0.0538, 0.8058], ["Se", "4a", 0.2432, 0.7878, 0.0811]], "relaxed_in": "r²SCAN+rVV10", "starting_structure": "a measured one from the Crystallography Open Database"}, "values": {"host_band_gap_eV": 2.27, "p_type_limit_above_valence_band_eV": 0.09, "n_type_limit_below_conduction_band_eV": 0.16, "growth_for_these_limits": "the only one that competing phases leave", "are_only_lower_bounds": true}, "ground_state": {"method": "r²SCAN+rVV10", "program": "our DFT code", "energy_above_hull_meV_per_atom": 6, "magnetic_order": "none"}, "notes_on_the_results": {"notes": ["The limits are from vacancies of Ge and Se; the vacancy of a whole Se₂ group; interstitial Ge and Se; the antisites Ge on Se and Se on Ge. Of the sites of Ge and Se, only three each were calculated. Net charges are in brackets, with any spin. The elements' usual charges are no guide here, so each is taken with its electrons paired at growing charges of both signs, up to one that is too great for it, and beyond 4 only as far as its ions' full charges lead. Unpaired electrons are tried where one of those states has a level for them. A listed state needn't be the defect's stable one anywhere in the gap, and at a high charge may include carriers that the host traps beside it. A defect that rebuilds its bonds in a way that wasn't calculated may cost less, which would make a limit too hopeful. No group was calculated as an interstitial. The supercell has 104 atoms, and its images lie 14.0 Å apart. There, at one mean-value k-point, away from Γ, VASP relaxed 378 defect structures with PBEsol, and then, with r²SCAN+rVV10, each defect's best at each charge that it held. A relaxation stops, often at its first step in the second functional, once it is predicted to gain under 4 meV more in the first or 8 meV in the second, and that gain is counted. One that runs out of steps may have up to 50 meV left. The size correction (after Kumagai and Oba) uses a static permittivity taken as 5.4 to 10.0 by axis. In our DFT code's perturbation theory with r²SCAN a polar vibration is too near zero in frequency to fix the permittivity, and that vibration is taken as real and very soft.", "Aligned by the mean electrostatic potential, HSE06's valence-band top lies 0.30 eV below r²SCAN+rVV10's, and its conduction-band bottom 0.29 eV above r²SCAN+rVV10's, whose gap is 1.69 eV with the supercell's settings. The chemical potentials are bounded by the crystal's competing phases, calculated in our DFT code with r²SCAN+rVV10 at 0 K. Any lower form of its own formula is ignored. These energies put the crystal 6 meV per atom above its competing phases of other formulas, which is within the functional's error, so it is taken as level with them, which narrows the chemical potentials' range or fixes them.", "With r²SCAN+rVV10, VASP also relaxed the defects that come within 0.2 eV of setting a limit in a larger supercell, of 208 atoms whose images lie 18.5 Å apart, and corrected them likewise. That changed their energies by −0.05 eV for interstitial Ge (2+), −0.11 eV for Se on Ge (2−), −0.02 eV for the Ge vacancy (2−) and −0.10 eV for the Ge vacancy (4−). The results include those changes, while the structures and the other defects' energies are the first cell's. The first cell alone gave a p-type limit of 0.07 eV and an n-type limit of 0.11 eV. In our tests, doubling the cell once more moved such defects' pinning levels by 0.03 eV on average, either way, and by 0.16 at most.", "p-type limit: 0.09 eV, counted from the valence-band top into the gap. With the Fermi level there, interstitial Ge (2+) costs nothing. By HSE06's edges that is too near the edge to tell whether p-type doping is hindered. This is with chemical potentials, counted from the elements at 0 K, of −0.90 eV for Ge and 0.00 eV for Se, in equilibrium with elemental Se and solid GeSe₂ from the Materials Project.", "In that growth, with the Fermi level at the valence-band top, the formation energies, in the order in which the donors would pin it, are −0.19 eV for interstitial Ge (2+), 0.28 eV for interstitial Se (2+), 0.53 eV for Se on Ge (2+), 0.61 eV for the Ge vacancy (2+), 1.40 eV for interstitial Ge (4+), 1.57 eV for interstitial Se (4+), 1.27 eV for interstitial Ge (3+, spin 1/2), 1.32 eV for interstitial Se (3+, spin 1/2), 0.90 eV for the Se vacancy (2+), 2.60 eV for Ge on Se (4+), 0.66 eV for interstitial Se (+, spin 1/2), 2.06 eV for Ge on Se (3+, spin 1/2), 1.79 eV for the Se₂ vacancy (2+), 1.10 eV for interstitial Ge (+, spin 1/2), 1.17 eV for Se on Ge (+, spin 1/2), 1.44 eV for the Ge vacancy (+, spin 1/2), 2.98 eV for Ge on Se (2+), 1.88 eV for the Se vacancy (+, spin 1/2), 2.19 eV for Ge on Se (+, spin 1/2) and 2.25 eV for the Se₂ vacancy (+, spin 1/2). Where a defect costs more at a greater charge, by these energies it never takes that charge with the Fermi level in the gap. For a lower form of Ge on Se (2+) there is only a rough estimate from PBEsol, by which it would pin the Fermi level later. Interstitial Ge (2+) has 4 Se at 2.61 to 2.97 Å.", "n-type limit: 0.16 eV, counted from the conduction-band bottom into the gap. With the Fermi level there, Se on Ge (2−) costs nothing. By HSE06's edges that is too near the edge to tell whether n-type doping is hindered. This is in the same growth.", "In that growth, with the Fermi level at the conduction-band bottom, the formation energies, in the order in which the acceptors would pin it, are −0.32 eV for Se on Ge (2−), 0.00 eV for the Ge vacancy (2−), 0.27 eV for the Ge vacancy (4−), 0.19 eV for interstitial Se (2−), 0.24 eV for the Se vacancy (2−), 0.42 eV for the Ge vacancy (3−, spin 1/2), 0.46 eV for the Se₂ vacancy (2−), 0.88 eV for interstitial Se (3−, spin 1/2), 1.38 eV for interstitial Se (4−), 1.65 eV for the Se vacancy (4−), 0.92 eV for Ge on Se (2−), 1.95 eV for interstitial Ge (4−), 1.12 eV for interstitial Ge (2−), 1.91 eV for interstitial Ge (3−, spin 1/2), 0.65 eV for the Se vacancy (−, spin 1/2), 0.68 eV for Se on Ge (−, spin 1/2), 0.72 eV for interstitial Se (−, spin 1/2), 0.86 eV for the Ge vacancy (−, spin 1/2), 1.22 eV for the Se₂ vacancy (−, spin 1/2), 1.69 eV for Ge on Se (−, spin 1/2) and 1.79 eV for interstitial Ge (−, spin 1/2). Where a defect costs more at a greater charge, by these energies it never takes that charge with the Fermi level in the gap. Se on Ge (2−) has 2 Se at 2.33 to 2.36 Å, where Ge had 4 Se at 2.37 Å (of which 2 Se are now 3.61 to 4.27 Å away), and lies 2.1 Å off the site.", "The Ge vacancy (4+), the Ge vacancy (3+), the Se vacancy (4+), the Se vacancy (3+), the Se₂ vacancy (4+), the Se₂ vacancy (3+), Ge on Se (6+), Ge on Se (5+), Se on Ge (4+) and Se on Ge (3+) are left out, since each doesn't hold that charge here, and takes electrons from the valence band or from distant atoms. The Se₂ vacancy (4−), the Se₂ vacancy (3−), Ge on Se (4−), Ge on Se (3−), Se on Ge (4−) and Se on Ge (3−) are left out, since each doesn't hold that charge here, and gives electrons to the conduction band or to distant atoms. The Se vacancy (3−) is left out, since it gave no energy, so a limit may in truth lie deeper in the gap. Whether a defect holds a charge was tested only in PBEsol or r²SCAN, so a state that is left out might be held with the Fermi level between r²SCAN's band edge and HSE06's. Both limits lie beyond r²SCAN's own band edges, so such a state could pin the Fermi level sooner. A hole or an electron in a wide orbital that is made of a band's own states is taken to move with that band's edge from r²SCAN to HSE06. The formation energies above include that change, which is 0.30 eV for interstitial Ge (3+, spin 1/2), 0.30 eV for interstitial Se (3+, spin 1/2), 0.59 eV for Ge on Se (2+) and 0.29 eV for interstitial Ge (3−, spin 1/2).", "A self-trapped hole in the perfect crystal, which isn't counted here, costs nothing with the Fermi level 0.16 eV above the valence-band top, so by this method it pins the Fermi level there first."]}, "run_times": {"this_property": ["Our DFT code, r²SCAN single point (52 atoms, 8 k-points): 72 s on 4 vCPUs (AMD EPYC).", "Our DFT code, r²SCAN single point (52 atoms, 36 k-points): 72 s on 16 vCPUs (AMD EPYC).", "Our DFT code, r²SCAN single point with band energies, 3 runs (52 atoms): from 37 s (8 k-points, bands at 4 k-points) to 88 s (8 k-points, bands at 27 k-points) on 16 vCPUs (AMD EPYC), summing to 2.9 min.", "Our DFT code, HSE06 single point (52 atoms, 4 k-points): 8.1 min on 32 vCPUs (AMD EPYC).", "Our DFT code, r²SCAN DFPT Γ-point phonons, permittivity and Born charges with their ground state (52 atoms, 12 k-points, further k-points of its own for the field's response): 16 min on 16 vCPUs (AMD EPYC).", "pydefect, finite-size charge corrections, 423 runs: 2 to 4 s each on 4 vCPUs, summing to 17 min.", "Its runs, timed or not, include those on the perfect crystal, and any on an element, but not those behind its hull of competing phases."]}}